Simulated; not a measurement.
{"material": "amorphous Y₀.₇Ta₀.₃O₁.₈ on GaN", "family": "amorphous insulators on GaN and silicon carbide", "design": {"channel": "GaN", "host": "Y", "guest": "Ta", "share": 0.3, "nitrogen": 0}, "what": "one periodic stack of amorphous Y₀.₇Ta₀.₃O₁.₈ and GaN(0001), with two interfaces", "formula": "Ga120Ta11Y25H18N120O74", "method": "Quenched from the melt with the learned potential PET-MAD, and partly relaxed in r²SCAN with the channel's inner planes held. The barriers use this stack's line-up, HSE06 edges for the channel, and dielectric-dependent PBE0 edges for the vibrating glass. The channel is two mirrored halves, whose backs are capped with hydrogen and face each other across a gap.", "check_against_measurements": {"summary": "Barriers for holes were compared with 18 photoemission values from three groups, mostly of simple oxides on GaN. A change of insulator within one group's values was 0.63 eV off, against 1.03 eV for predicting no change, but among the metal oxides alone it was hardly better than predicting no change. Barriers for electrons failed the same check (1.6 eV off, no better than no change), and oxynitrides, the interface's own dipole and the other properties are unchecked.", "properties": {"barrier for holes": {"bar": "missed, with an error in a change of 0.63 eV, where 0.5 was allowed and predicting no change gives 1.03", "least_change_taken_as_resolved": "0.65 eV"}}, "failed": {"barrier for electrons": "an error in a change of 1.63 eV, against a bar of 0.50 and 1.60 for predicting no change"}}, "known_limit": "Against 12 measured cases on GaN and SiC, ten of this method's conduction edges were within about 0.8 eV, as often high as low. MgO's was about 3 eV too low, and that of an oxide of Al and Ti 1.5 eV too high. So a change in the barrier for electrons between insulators was no better than predicting none.", "caveats": ["By our own rule, a cell is partly crystallised if its cations' strongest Bragg peak is over half a perfect crystal's. Glassy ones have 0.15 to 0.4 of it, and some lie between.", "The hybrid's gaps of these glasses can miss those of real films by about 2 eV either way. Silica's is 9.9 eV against a measured 8.9 (Afanas'ev and Stesmans, 2000), and MgO's barriers on GaN are 2.3 eV for holes and 0.1 for electrons, against a measured 1.2 and 2.8 (Supardan and colleagues, 2019)."], "quench_ps": 13.8, "partly_crystallised": false, "strongest_bragg_peak_of_the_cations": 0.329, "barriers_ev": {"electrons": 1.479, "holes": 1.241}, "r2scan_gap_at_one_k_point_ev": 2.153, "largest_force_left_ev_angstrom": 0.157, "structure_from_learned_potential": {"lattice_angstrom": [[9.567, 5.524, 0.0], [-9.567, 5.524, 0.0], [0.0, 0.0, 45.413]], "sites_fractional": [["Ga", 0.9956, 0.4893, 0.618], ["Ga", 0.1705, 0.8353, 0.6177], ["Ga", 0.995, 0.988, 0.6178], ["Ga", 0.1642, 0.3297, 0.6194], ["Ga", 0.3326, 0.6691, 0.6189], ["Ga", 0.3348, 0.1688, 0.6161], ["Ga", 0.4926, 0.4995, 0.6182], ["Ga", 0.6685, 0.8259, 0.6174], ["Ga", 0.5001, 0.0022, 0.6185], ["Ga", 0.6658, 0.3344, 0.6176], ["Ga", 0.837, 0.661, 0.6162], ["Ga", 0.8349, 0.1579, 0.6182], ["N", 0.1631, 0.6636, 0.6047], ["N", 0.335, 0.0007, 0.6032], ["N", 0.1624, 0.1611, 0.6048], ["N", 0.3273, 0.4993, 0.6038], ["N", 0.5032, 0.8345, 0.6049], ["N", 0.4999, 0.3362, 0.6033], ["N", 0.6662, 0.6593, 0.6038], ["N", 0.8319, 0.9921, 0.6031], ["N", 0.6688, 0.1662, 0.6047], ["N", 0.8336, 0.4949, 0.6028], ["N", 0.0027, 0.8293, 0.6028], ["N", 0.9986, 0.3261, 0.6035], ["Ga", 0.166, 0.666, 0.5613], ["Ga", 0.3336, 0.9998, 0.5604], ["Ga", 0.1657, 0.1662, 0.5611], ["Ga", 0.3322, 0.4998, 0.5609], ["Ga", 0.5004, 0.8336, 0.5613], ["Ga", 0.5005, 0.3343, 0.5605], ["Ga", 0.6664, 0.6654, 0.5607], ["Ga", 0.8332, 0.9991, 0.5604], ["Ga", 0.6671, 0.1666, 0.5613], ["Ga", 0.8336, 0.4992, 0.5603], ["Ga", 0.0008, 0.8332, 0.5603], ["Ga", 0.0001, 0.3325, 0.5609], ["N", 0.0, 0.5, 0.5465], ["N", 0.1667, 0.8333, 0.5465], ["N", 0.0, 0.0, 0.5465], ["N", 0.1667, 0.3333, 0.5465], ["N", 0.3333, 0.6667, 0.5465], ["N", 0.3333, 0.1667, 0.5465], ["N", 0.5, 0.5, 0.5465], ["N", 0.6667, 0.8333, 0.5465], ["N", 0.5, 0.0, 0.5465], ["N", 0.6667, 0.3333, 0.5465], ["N", 0.8333, 0.6667, 0.5465], ["N", 0.8333, 0.1667, 0.5465], ["Ga", 0.0, 0.5, 0.5034], ["Ga", 0.1667, 0.8333, 0.5034], ["Ga", 0.0, 0.0, 0.5034], ["Ga", 0.1667, 0.3333, 0.5034], ["Ga", 0.3333, 0.6667, 0.5034], ["Ga", 0.3333, 0.1667, 0.5034], ["Ga", 0.5, 0.5, 0.5034], ["Ga", 0.6667, 0.8333, 0.5034], ["Ga", 0.5, 0.0, 0.5034], ["Ga", 0.6667, 0.3333, 0.5034], ["Ga", 0.8333, 0.6667, 0.5034], ["Ga", 0.8333, 0.1667, 0.5034], ["N", 0.1667, 0.6667, 0.4894], ["N", 0.3333, 1.0, 0.4894], ["N", 0.1667, 0.1667, 0.4894], ["N", 0.3333, 0.5, 0.4894], ["N", 0.5, 0.8333, 0.4894], ["N", 0.5, 0.3333, 0.4894], ["N", 0.6667, 0.6667, 0.4894], ["N", 0.8333, 1.0, 0.4894], ["N", 0.6667, 0.1667, 0.4894], ["N", 0.8333, 0.5, 0.4894], ["N", 0.0, 0.8333, 0.4894], ["N", 1.0, 0.3333, 0.4894], ["Ga", 0.1667, 0.6667, 0.4463], ["Ga", 0.3333, 1.0, 0.4463], ["Ga", 0.1667, 0.1667, 0.4463], ["Ga", 0.3333, 0.5, 0.4463], ["Ga", 0.5, 0.8333, 0.4463], ["Ga", 0.5, 0.3333, 0.4463], ["Ga", 0.6667, 0.6667, 0.4463], ["Ga", 0.8333, 1.0, 0.4463], ["Ga", 0.6667, 0.1667, 0.4463], ["Ga", 0.8333, 0.5, 0.4463], ["Ga", 0.0, 0.8333, 0.4463], ["Ga", 1.0, 0.3333, 0.4463], ["N", 0.0, 0.5, 0.4322], ["N", 0.1667, 0.8333, 0.4322], ["N", 0.0, 0.0, 0.4322], ["N", 0.1667, 0.3333, 0.4322], ["N", 0.3333, 0.6667, 0.4322], ["N", 0.3333, 0.1667, 0.4322], ["N", 0.5, 0.5, 0.4322], ["N", 0.6667, 0.8333, 0.4322], ["N", 0.5, 0.0, 0.4322], ["N", 0.6667, 0.3333, 0.4322], ["N", 0.8333, 0.6667, 0.4322], ["N", 0.8333, 0.1667, 0.4322], ["Ga", 0.0, 0.5, 0.3891], ["Ga", 0.1667, 0.8333, 0.3891], ["Ga", 0.0, 0.0, 0.3891], ["Ga", 0.1667, 0.3333, 0.3891], ["Ga", 0.3333, 0.6667, 0.3891], ["Ga", 0.3333, 0.1667, 0.3891], ["Ga", 0.5, 0.5, 0.3891], ["Ga", 0.6667, 0.8333, 0.3891], ["Ga", 0.5, 0.0, 0.3891], ["Ga", 0.6667, 0.3333, 0.3891], ["Ga", 0.8333, 0.6667, 0.3891], ["Ga", 0.8333, 0.1667, 0.3891], ["N", 0.1667, 0.6667, 0.375], ["N", 0.3333, 1.0, 0.375], ["N", 0.1667, 0.1667, 0.375], ["N", 0.3333, 0.5, 0.375], ["N", 0.5, 0.8333, 0.375], ["N", 0.5, 0.3333, 0.375], ["N", 0.6667, 0.6667, 0.375], ["N", 0.8333, 1.0, 0.375], ["N", 0.6667, 0.1667, 0.375], ["N", 0.8333, 0.5, 0.375], ["N", 0.0, 0.8333, 0.375], ["N", 1.0, 0.3333, 0.375], ["H", 0.3333, 1.0, 0.3525], ["H", 0.1667, 0.1667, 0.3525], ["H", 0.3333, 0.5, 0.3525], ["H", 0.5, 0.8333, 0.3525], ["H", 0.6667, 0.6667, 0.3525], ["H", 0.6667, 0.1667, 0.3525], ["H", 0.8333, 0.5, 0.3525], ["H", 0.0, 0.8333, 0.3525], ["H", 1.0, 0.3333, 0.3525], ["Ga", 0.0009, 0.5066, 0.0016], ["Ga", 0.1723, 0.8436, 0.9995], ["Ga", 0.0038, 0.0079, 0.0013], ["Ga", 0.1717, 0.3395, 0.999], ["Ga", 0.3319, 0.6662, 0.9977], ["Ga", 0.3384, 0.1776, 0.9987], ["Ga", 0.5085, 0.5049, 0.9983], ["Ga", 0.6711, 0.8392, 0.0078], ["Ga", 0.5043, 0.017, 0.9989], ["Ga", 0.6708, 0.3399, 0.9984], ["Ga", 0.8444, 0.677, 0.0024], ["Ga", 0.8319, 0.1682, 0.999], ["N", 0.1717, 0.6747, 0.0135], ["N", 0.3363, 0.0083, 0.0142], ["N", 0.169, 0.1745, 0.0138], ["N", 0.3403, 0.5059, 0.013], ["N", 0.501, 0.8395, 0.0112], ["N", 0.5067, 0.3411, 0.0142], ["N", 0.6732, 0.6729, 0.0147], ["N", 0.837, 0.0053, 0.0155], ["N", 0.6699, 0.1747, 0.0146], ["N", 0.8359, 0.5061, 0.0148], ["N", 0.0078, 0.8437, 0.0155], ["N", 0.002, 0.3369, 0.0131], ["Ga", 0.1675, 0.6682, 0.0568], ["Ga", 0.3335, 0.0015, 0.0568], ["Ga", 0.168, 0.1684, 0.0568], ["Ga", 0.3345, 0.5005, 0.0563], ["Ga", 0.4977, 0.8341, 0.0571], ["Ga", 0.5011, 0.3339, 0.0566], ["Ga", 0.6669, 0.6651, 0.058], ["Ga", 0.8358, 0.0026, 0.0584], ["Ga", 0.6671, 0.1682, 0.0569], ["Ga", 0.8328, 0.4995, 0.0574], ["Ga", 0.0018, 0.835, 0.0577], ["Ga", 0.0004, 0.3333, 0.0565], ["N", 0.0, 0.5, 0.0713], ["N", 0.1667, 0.8333, 0.0713], ["N", 0.0, 0.0, 0.0713], ["N", 0.1667, 0.3333, 0.0713], ["N", 0.3333, 0.6667, 0.0713], ["N", 0.3333, 0.1667, 0.0713], ["N", 0.5, 0.5, 0.0713], ["N", 0.6667, 0.8333, 0.0713], ["N", 0.5, 0.0, 0.0713], ["N", 0.6667, 0.3333, 0.0713], ["N", 0.8333, 0.6667, 0.0713], ["N", 0.8333, 0.1667, 0.0713], ["Ga", 0.0, 0.5, 0.1144], ["Ga", 0.1667, 0.8333, 0.1144], ["Ga", 0.0, 0.0, 0.1144], ["Ga", 0.1667, 0.3333, 0.1144], ["Ga", 0.3333, 0.6667, 0.1144], ["Ga", 0.3333, 0.1667, 0.1144], ["Ga", 0.5, 0.5, 0.1144], ["Ga", 0.6667, 0.8333, 0.1144], ["Ga", 0.5, 0.0, 0.1144], ["Ga", 0.6667, 0.3333, 0.1144], ["Ga", 0.8333, 0.6667, 0.1144], ["Ga", 0.8333, 0.1667, 0.1144], ["N", 0.1667, 0.6667, 0.1285], ["N", 0.3333, 1.0, 0.1285], ["N", 0.1667, 0.1667, 0.1285], ["N", 0.3333, 0.5, 0.1285], ["N", 0.5, 0.8333, 0.1285], ["N", 0.5, 0.3333, 0.1285], ["N", 0.6667, 0.6667, 0.1285], ["N", 0.8333, 1.0, 0.1285], ["N", 0.6667, 0.1667, 0.1285], ["N", 0.8333, 0.5, 0.1285], ["N", 0.0, 0.8333, 0.1285], ["N", 1.0, 0.3333, 0.1285], ["Ga", 0.1667, 0.6667, 0.1716], ["Ga", 0.3333, 1.0, 0.1716], ["Ga", 0.1667, 0.1667, 0.1716], ["Ga", 0.3333, 0.5, 0.1716], ["Ga", 0.5, 0.8333, 0.1716], ["Ga", 0.5, 0.3333, 0.1716], ["Ga", 0.6667, 0.6667, 0.1716], ["Ga", 0.8333, 1.0, 0.1716], ["Ga", 0.6667, 0.1667, 0.1716], ["Ga", 0.8333, 0.5, 0.1716], ["Ga", 0.0, 0.8333, 0.1716], ["Ga", 1.0, 0.3333, 0.1716], ["N", 0.0, 0.5, 0.1857], ["N", 0.1667, 0.8333, 0.1857], ["N", 0.0, 0.0, 0.1857], ["N", 0.1667, 0.3333, 0.1857], ["N", 0.3333, 0.6667, 0.1857], ["N", 0.3333, 0.1667, 0.1857], ["N", 0.5, 0.5, 0.1857], ["N", 0.6667, 0.8333, 0.1857], ["N", 0.5, 0.0, 0.1857], ["N", 0.6667, 0.3333, 0.1857], ["N", 0.8333, 0.6667, 0.1857], ["N", 0.8333, 0.1667, 0.1857], ["Ga", 0.0, 0.5, 0.2288], ["Ga", 0.1667, 0.8333, 0.2288], ["Ga", 0.0, 0.0, 0.2288], ["Ga", 0.1667, 0.3333, 0.2288], ["Ga", 0.3333, 0.6667, 0.2288], ["Ga", 0.3333, 0.1667, 0.2288], ["Ga", 0.5, 0.5, 0.2288], ["Ga", 0.6667, 0.8333, 0.2288], ["Ga", 0.5, 0.0, 0.2288], ["Ga", 0.6667, 0.3333, 0.2288], ["Ga", 0.8333, 0.6667, 0.2288], ["Ga", 0.8333, 0.1667, 0.2288], ["N", 0.1667, 0.6667, 0.2429], ["N", 0.3333, 1.0, 0.2429], ["N", 0.1667, 0.1667, 0.2429], ["N", 0.3333, 0.5, 0.2429], ["N", 0.5, 0.8333, 0.2429], ["N", 0.5, 0.3333, 0.2429], ["N", 0.6667, 0.6667, 0.2429], ["N", 0.8333, 1.0, 0.2429], ["N", 0.6667, 0.1667, 0.2429], ["N", 0.8333, 0.5, 0.2429], ["N", 0.0, 0.8333, 0.2429], ["N", 1.0, 0.3333, 0.2429], ["H", 0.3333, 1.0, 0.2653], ["H", 0.1667, 0.1667, 0.2653], ["H", 0.3333, 0.5, 0.2653], ["H", 0.5, 0.8333, 0.2653], ["H", 0.6667, 0.6667, 0.2653], ["H", 0.6667, 0.1667, 0.2653], ["H", 0.8333, 0.5, 0.2653], ["H", 0.0, 0.8333, 0.2653], ["H", 1.0, 0.3333, 0.2653], ["O", 0.4788, 0.1832, 0.7075], ["O", 0.9045, 0.7783, 0.7668], ["O", 0.8672, 0.6697, 0.6566], ["Y", 0.7951, 0.5846, 0.7417], ["O", 0.4614, 0.3199, 0.8321], ["O", 0.9786, 0.4653, 0.6584], ["O", 0.1947, 0.793, 0.7659], ["O", 0.4943, 0.029, 0.9586], ["O", 0.1085, 0.352, 0.7649], ["O", 0.8334, 0.9823, 0.7908], ["Y", 0.4184, 0.5009, 0.9227], ["Y", 0.786, 0.267, 0.6824], ["O", 0.3334, 0.9065, 0.7166], ["O", 0.1817, 0.0391, 0.7006], ["Y", 0.2949, 0.757, 0.8681], ["O", 0.8111, 0.4439, 0.8964], ["Ta", 0.8465, 0.8308, 0.8028], ["Ta", 0.3227, 0.7408, 0.745], ["O", 0.1452, 0.5744, 0.7221], ["O", 0.6758, 0.0349, 0.8995], ["O", 0.1934, 0.8581, 0.6592], ["O", 0.3403, 0.6901, 0.6591], ["Ta", 0.5438, 0.4816, 0.8059], ["O", 0.3224, 0.6186, 0.7729], ["Y", 0.0279, 0.129, 0.6857], ["Y", 0.5563, 0.88, 0.6843], ["O", 0.5564, 0.8847, 0.8512], ["O", 0.1864, 0.3784, 0.9581], ["O", 0.1803, 0.1028, 0.8486], ["Y", 0.3551, 0.0739, 0.9288], ["O", 0.7002, 0.3583, 0.9585], ["O", 0.0759, 0.6978, 0.8607], ["Y", 0.8279, 0.0653, 0.7452], ["O", 0.8131, 0.8199, 0.8448], ["O", 0.2712, 0.1171, 0.765], ["Y", 0.3436, 0.1147, 0.8131], ["O", 0.8136, 0.2499, 0.7631], ["O", 0.5744, 0.4862, 0.8996], ["O", 0.7129, 0.5099, 0.826], ["Y", 0.0229, 0.8701, 0.8654], ["O", 0.1558, 0.3187, 0.6602], ["Ta", 0.0098, 0.8712, 0.9388], ["O", 0.43, 0.7109, 0.7151], ["Y", 0.7249, 0.8705, 0.8831], ["O", 0.667, 0.3464, 0.6582], ["Y", 0.4934, 0.8551, 0.9354], ["O", 0.9609, 0.9464, 0.658], ["Y", 0.5178, 0.0891, 0.7462], ["O", 0.0333, 0.8566, 0.8156], ["O", 0.2687, 0.6784, 0.8234], ["Y", 0.7507, 0.2318, 0.9284], ["O", 0.1433, 0.9616, 0.9074], ["O", 0.9864, 0.9984, 0.9603], ["Ta", 0.2271, 0.2631, 0.7529], ["O", 0.1672, 0.8723, 0.9589], ["O", 0.9369, 0.5232, 0.7696], ["Y", 0.9883, 0.4609, 0.8707], ["O", 0.3369, 0.362, 0.787], ["O", 0.9567, 0.7567, 0.7098], ["O", 0.5458, 0.7271, 0.9091], ["O", 0.9799, 0.3409, 0.9137], ["O", 0.8705, 0.7764, 0.9075], ["Y", 0.7361, 0.5414, 0.932], ["Ta", 0.3306, 0.0289, 0.6825], ["Y", 0.1081, 0.9181, 0.7422], ["O", 0.6844, 0.2168, 0.8474], ["O", 0.8365, 0.1317, 0.6584], ["O", 0.9556, 0.0509, 0.8846], ["O", 0.4382, 0.5608, 0.8251], ["O", 0.7945, 0.1257, 0.961], ["O", 0.5543, 0.537, 0.9594], ["O", 0.9716, 0.4534, 0.8228], ["Ta", 0.9782, 0.4086, 0.7424], ["O", 0.4885, 0.8866, 0.7652], ["Ta", 0.8125, 0.7771, 0.6827], ["O", 0.3584, 0.1787, 0.6567], ["Ta", 0.1226, 0.4811, 0.9369], ["O", 0.6624, 0.0645, 0.7157], ["O", 0.0137, 0.5234, 0.9605], ["Y", 0.2987, 0.5134, 0.6852], ["O", 0.398, 0.9112, 0.9019], ["Y", 0.2128, 0.4574, 0.8098], ["O", 0.3226, 0.6578, 0.9562], ["O", 0.6206, 0.4414, 0.7713], ["Ta", 0.1267, 0.2026, 0.8734], ["Y", 0.4961, 0.7717, 0.8064], ["O", 0.9546, 0.2638, 0.7141], ["O", 0.6782, 0.604, 0.7035], ["Y", 0.6229, 0.3797, 0.8681], ["Y", 0.0457, 0.6534, 0.6822], ["O", 0.5381, 0.1605, 0.7911], ["O", 0.3176, 0.3546, 0.7187], ["O", 0.4893, 0.0098, 0.6599], ["O", 0.4559, 0.4918, 0.6583], ["O", 0.6537, 0.6934, 0.7942], ["O", 0.0506, 0.1054, 0.7409], ["O", 0.8614, 0.4492, 0.7152], ["O", 0.882, 0.7043, 0.9624], ["O", 0.2601, 0.2942, 0.9017], ["Y", 0.0727, 0.6768, 0.8068], ["Y", 0.7519, 0.3384, 0.801], ["O", 0.3829, 0.9892, 0.8471], ["O", 0.2055, 0.5782, 0.9005], ["O", 0.1114, 0.3413, 0.8524], ["O", 0.5404, 0.1851, 0.8969], ["Y", 0.5242, 0.3792, 0.6847], ["Ta", 0.5566, 0.0547, 0.8689], ["O", 0.8222, 0.9223, 0.7085], ["O", 0.3431, 0.2048, 0.9599], ["O", 0.6714, 0.7944, 0.6587]]}, "structure_after_r2scan": {"lattice_angstrom": [[9.567, 5.524, 0.0], [-9.567, 5.524, 0.0], [0.0, 0.0, 45.413]], "sites_fractional": [["Ga", 0.0046, 0.4922, 0.6182], ["Ga", 0.169, 0.8323, 0.6175], ["Ga", 0.9925, 0.9858, 0.6181], ["Ga", 0.1599, 0.3226, 0.6186], ["Ga", 0.3331, 0.6677, 0.6177], ["Ga", 0.3332, 0.165, 0.6164], ["Ga", 0.4883, 0.496, 0.6187], ["Ga", 0.6666, 0.8242, 0.617], ["Ga", 0.4994, 0.9997, 0.6194], ["Ga", 0.6645, 0.3331, 0.6183], ["Ga", 0.8348, 0.6585, 0.6162], ["Ga", 0.8306, 0.1576, 0.6187], ["N", 0.1663, 0.6656, 0.6035], ["N", 0.3346, 0.998, 0.6035], ["N", 0.1611, 0.1564, 0.6044], ["N", 0.3237, 0.4954, 0.6035], ["N", 0.5034, 0.8343, 0.6044], ["N", 0.4981, 0.3339, 0.6036], ["N", 0.6639, 0.6564, 0.6038], ["N", 0.8307, 0.9921, 0.6034], ["N", 0.6654, 0.1648, 0.6048], ["N", 0.8363, 0.4931, 0.6038], ["N", 0.0008, 0.8272, 0.6031], ["N", 0.9958, 0.3236, 0.6035], ["Ga", 0.1665, 0.6665, 0.5608], ["Ga", 0.3339, 0.9996, 0.5607], ["Ga", 0.1656, 0.1655, 0.561], ["Ga", 0.3317, 0.4993, 0.5609], ["Ga", 0.5006, 0.8341, 0.5611], ["Ga", 0.5003, 0.3342, 0.5608], ["Ga", 0.6659, 0.6648, 0.5607], ["Ga", 0.8332, 0.9995, 0.5607], ["Ga", 0.6666, 0.1664, 0.5615], ["Ga", 0.834, 0.4986, 0.5609], ["Ga", 0.0006, 0.8331, 0.5604], ["Ga", 0.9995, 0.3321, 0.5609], ["N", 0.0, 0.5, 0.5465], ["N", 0.1667, 0.8333, 0.5465], ["N", 0.0, 0.0, 0.5465], ["N", 0.1667, 0.3333, 0.5465], ["N", 0.3333, 0.6667, 0.5465], ["N", 0.3333, 0.1667, 0.5465], ["N", 0.5, 0.5, 0.5465], ["N", 0.6667, 0.8333, 0.5465], ["N", 0.5, 0.0, 0.5465], ["N", 0.6667, 0.3333, 0.5465], ["N", 0.8333, 0.6667, 0.5465], ["N", 0.8333, 0.1667, 0.5465], ["Ga", 0.0, 0.5, 0.5034], ["Ga", 0.1667, 0.8333, 0.5034], ["Ga", 0.0, 0.0, 0.5034], ["Ga", 0.1667, 0.3333, 0.5034], ["Ga", 0.3333, 0.6667, 0.5034], ["Ga", 0.3333, 0.1667, 0.5034], ["Ga", 0.5, 0.5, 0.5034], ["Ga", 0.6667, 0.8333, 0.5034], ["Ga", 0.5, 0.0, 0.5034], ["Ga", 0.6667, 0.3333, 0.5034], ["Ga", 0.8333, 0.6667, 0.5034], ["Ga", 0.8333, 0.1667, 0.5034], ["N", 0.1667, 0.6667, 0.4894], ["N", 0.3333, 1.0, 0.4894], ["N", 0.1667, 0.1667, 0.4894], ["N", 0.3333, 0.5, 0.4894], ["N", 0.5, 0.8333, 0.4894], ["N", 0.5, 0.3333, 0.4894], ["N", 0.6667, 0.6667, 0.4894], ["N", 0.8333, 1.0, 0.4894], ["N", 0.6667, 0.1667, 0.4894], ["N", 0.8333, 0.5, 0.4894], ["N", 0.0, 0.8333, 0.4894], ["N", 1.0, 0.3333, 0.4894], ["Ga", 0.1667, 0.6667, 0.4463], ["Ga", 0.3333, 1.0, 0.4463], ["Ga", 0.1667, 0.1667, 0.4463], ["Ga", 0.3333, 0.5, 0.4463], ["Ga", 0.5, 0.8333, 0.4463], ["Ga", 0.5, 0.3333, 0.4463], ["Ga", 0.6667, 0.6667, 0.4463], ["Ga", 0.8333, 1.0, 0.4463], ["Ga", 0.6667, 0.1667, 0.4463], ["Ga", 0.8333, 0.5, 0.4463], ["Ga", 0.0, 0.8333, 0.4463], ["Ga", 1.0, 0.3333, 0.4463], ["N", 0.0, 0.5, 0.4322], ["N", 0.1667, 0.8333, 0.4322], ["N", 0.0, 0.0, 0.4322], ["N", 0.1667, 0.3333, 0.4322], ["N", 0.3333, 0.6667, 0.4322], ["N", 0.3333, 0.1667, 0.4322], ["N", 0.5, 0.5, 0.4322], ["N", 0.6667, 0.8333, 0.4322], ["N", 0.5, 0.0, 0.4322], ["N", 0.6667, 0.3333, 0.4322], ["N", 0.8333, 0.6667, 0.4322], ["N", 0.8333, 0.1667, 0.4322], ["Ga", 0.0, 0.5, 0.3891], ["Ga", 0.1667, 0.8333, 0.3891], ["Ga", 0.0, 0.0, 0.3891], ["Ga", 0.1667, 0.3333, 0.3891], ["Ga", 0.3333, 0.6667, 0.3891], ["Ga", 0.3333, 0.1667, 0.3891], ["Ga", 0.5, 0.5, 0.3891], ["Ga", 0.6667, 0.8333, 0.3891], ["Ga", 0.5, 0.0, 0.3891], ["Ga", 0.6667, 0.3333, 0.3891], ["Ga", 0.8333, 0.6667, 0.3891], ["Ga", 0.8333, 0.1667, 0.3891], ["N", 0.1667, 0.6667, 0.375], ["N", 0.3333, 1.0, 0.375], ["N", 0.1667, 0.1667, 0.375], ["N", 0.3333, 0.5, 0.375], ["N", 0.5, 0.8333, 0.375], ["N", 0.5, 0.3333, 0.375], ["N", 0.6667, 0.6667, 0.375], ["N", 0.8333, 1.0, 0.375], ["N", 0.6667, 0.1667, 0.375], ["N", 0.8333, 0.5, 0.375], ["N", 0.0, 0.8333, 0.375], ["N", 1.0, 0.3333, 0.375], ["H", 0.3333, 1.0, 0.3525], ["H", 0.1667, 0.1667, 0.3525], ["H", 0.3333, 0.5, 0.3525], ["H", 0.5, 0.8333, 0.3525], ["H", 0.6667, 0.6667, 0.3525], ["H", 0.6667, 0.1667, 0.3525], ["H", 0.8333, 0.5, 0.3525], ["H", 0.0, 0.8333, 0.3525], ["H", 1.0, 0.3333, 0.3525], ["Ga", 0.998, 0.5042, 0.0013], ["Ga", 0.1693, 0.8419, 0.9992], ["Ga", 0.0011, 0.0058, 0.0011], ["Ga", 0.1689, 0.3375, 0.9989], ["Ga", 0.3277, 0.6623, 0.9977], ["Ga", 0.3366, 0.177, 0.9984], ["Ga", 0.5073, 0.5037, 0.999], ["Ga", 0.6699, 0.8386, 0.0072], ["Ga", 0.5027, 0.0146, 0.9982], ["Ga", 0.6683, 0.3374, 0.9986], ["Ga", 0.8414, 0.6745, 0.0024], ["Ga", 0.8295, 0.1663, 0.999], ["N", 0.1684, 0.6727, 0.0133], ["N", 0.3347, 0.0069, 0.0136], ["N", 0.1668, 0.1725, 0.0137], ["N", 0.3379, 0.5035, 0.0132], ["N", 0.4983, 0.8368, 0.0109], ["N", 0.5046, 0.339, 0.0143], ["N", 0.6718, 0.6724, 0.0149], ["N", 0.8356, 0.0044, 0.0156], ["N", 0.6672, 0.1721, 0.0146], ["N", 0.8337, 0.5041, 0.0148], ["N", 0.0056, 0.842, 0.0154], ["N", 0.0002, 0.3357, 0.0131], ["Ga", 0.1669, 0.668, 0.0566], ["Ga", 0.3333, 0.0014, 0.0564], ["Ga", 0.1676, 0.1681, 0.0567], ["Ga", 0.334, 0.5, 0.0564], ["Ga", 0.4974, 0.834, 0.0568], ["Ga", 0.5008, 0.3335, 0.0567], ["Ga", 0.6669, 0.6653, 0.058], ["Ga", 0.8356, 0.0025, 0.0583], ["Ga", 0.6665, 0.1678, 0.0568], ["Ga", 0.8326, 0.4992, 0.0574], ["Ga", 0.0015, 0.8348, 0.0576], ["Ga", 0.0001, 0.3332, 0.0565], ["N", 0.0, 0.5, 0.0713], ["N", 0.1667, 0.8333, 0.0713], ["N", 0.0, 0.0, 0.0713], ["N", 0.1667, 0.3333, 0.0713], ["N", 0.3333, 0.6667, 0.0713], ["N", 0.3333, 0.1667, 0.0713], ["N", 0.5, 0.5, 0.0713], ["N", 0.6667, 0.8333, 0.0713], ["N", 0.5, 0.0, 0.0713], ["N", 0.6667, 0.3333, 0.0713], ["N", 0.8333, 0.6667, 0.0713], ["N", 0.8333, 0.1667, 0.0713], ["Ga", 0.0, 0.5, 0.1144], ["Ga", 0.1667, 0.8333, 0.1144], ["Ga", 0.0, 0.0, 0.1144], ["Ga", 0.1667, 0.3333, 0.1144], ["Ga", 0.3333, 0.6667, 0.1144], ["Ga", 0.3333, 0.1667, 0.1144], ["Ga", 0.5, 0.5, 0.1144], ["Ga", 0.6667, 0.8333, 0.1144], ["Ga", 0.5, 0.0, 0.1144], ["Ga", 0.6667, 0.3333, 0.1144], ["Ga", 0.8333, 0.6667, 0.1144], ["Ga", 0.8333, 0.1667, 0.1144], ["N", 0.1667, 0.6667, 0.1285], ["N", 0.3333, 1.0, 0.1285], ["N", 0.1667, 0.1667, 0.1285], ["N", 0.3333, 0.5, 0.1285], ["N", 0.5, 0.8333, 0.1285], ["N", 0.5, 0.3333, 0.1285], ["N", 0.6667, 0.6667, 0.1285], ["N", 0.8333, 1.0, 0.1285], ["N", 0.6667, 0.1667, 0.1285], ["N", 0.8333, 0.5, 0.1285], ["N", 0.0, 0.8333, 0.1285], ["N", 1.0, 0.3333, 0.1285], ["Ga", 0.1667, 0.6667, 0.1716], ["Ga", 0.3333, 1.0, 0.1716], ["Ga", 0.1667, 0.1667, 0.1716], ["Ga", 0.3333, 0.5, 0.1716], ["Ga", 0.5, 0.8333, 0.1716], ["Ga", 0.5, 0.3333, 0.1716], ["Ga", 0.6667, 0.6667, 0.1716], ["Ga", 0.8333, 1.0, 0.1716], ["Ga", 0.6667, 0.1667, 0.1716], ["Ga", 0.8333, 0.5, 0.1716], ["Ga", 0.0, 0.8333, 0.1716], ["Ga", 1.0, 0.3333, 0.1716], ["N", 0.0, 0.5, 0.1857], ["N", 0.1667, 0.8333, 0.1857], ["N", 0.0, 0.0, 0.1857], ["N", 0.1667, 0.3333, 0.1857], ["N", 0.3333, 0.6667, 0.1857], ["N", 0.3333, 0.1667, 0.1857], ["N", 0.5, 0.5, 0.1857], ["N", 0.6667, 0.8333, 0.1857], ["N", 0.5, 0.0, 0.1857], ["N", 0.6667, 0.3333, 0.1857], ["N", 0.8333, 0.6667, 0.1857], ["N", 0.8333, 0.1667, 0.1857], ["Ga", 0.0, 0.5, 0.2288], ["Ga", 0.1667, 0.8333, 0.2288], ["Ga", 0.0, 0.0, 0.2288], ["Ga", 0.1667, 0.3333, 0.2288], ["Ga", 0.3333, 0.6667, 0.2288], ["Ga", 0.3333, 0.1667, 0.2288], ["Ga", 0.5, 0.5, 0.2288], ["Ga", 0.6667, 0.8333, 0.2288], ["Ga", 0.5, 0.0, 0.2288], ["Ga", 0.6667, 0.3333, 0.2288], ["Ga", 0.8333, 0.6667, 0.2288], ["Ga", 0.8333, 0.1667, 0.2288], ["N", 0.1667, 0.6667, 0.2429], ["N", 0.3333, 1.0, 0.2429], ["N", 0.1667, 0.1667, 0.2429], ["N", 0.3333, 0.5, 0.2429], ["N", 0.5, 0.8333, 0.2429], ["N", 0.5, 0.3333, 0.2429], ["N", 0.6667, 0.6667, 0.2429], ["N", 0.8333, 1.0, 0.2429], ["N", 0.6667, 0.1667, 0.2429], ["N", 0.8333, 0.5, 0.2429], ["N", 0.0, 0.8333, 0.2429], ["N", 1.0, 0.3333, 0.2429], ["H", 0.3333, 1.0, 0.2653], ["H", 0.1667, 0.1667, 0.2653], ["H", 0.3333, 0.5, 0.2653], ["H", 0.5, 0.8333, 0.2653], ["H", 0.6667, 0.6667, 0.2653], ["H", 0.6667, 0.1667, 0.2653], ["H", 0.8333, 0.5, 0.2653], ["H", 0.0, 0.8333, 0.2653], ["H", 1.0, 0.3333, 0.2653], ["O", 0.4768, 0.1701, 0.7069], ["O", 0.8772, 0.758, 0.7679], ["O", 0.8602, 0.662, 0.6567], ["Y", 0.7659, 0.5682, 0.7418], ["O", 0.4419, 0.3102, 0.8329], ["O", 0.043, 0.4965, 0.6579], ["O", 0.1594, 0.7665, 0.7659], ["O", 0.4896, 0.0241, 0.9578], ["O", 0.0737, 0.3297, 0.7642], ["O", 0.8179, 0.9721, 0.7915], ["Y", 0.4075, 0.4869, 0.9248], ["Y", 0.7135, 0.2102, 0.6859], ["O", 0.3045, 0.8891, 0.7175], ["O", 0.1685, 0.0284, 0.7008], ["Y", 0.2652, 0.7485, 0.8675], ["O", 0.7923, 0.4258, 0.8964], ["Ta", 0.8236, 0.8176, 0.8036], ["Ta", 0.2914, 0.7178, 0.7461], ["O", 0.1102, 0.5538, 0.7231], ["O", 0.6514, 0.0192, 0.8998], ["O", 0.187, 0.8482, 0.6592], ["O", 0.3505, 0.6876, 0.6577], ["Ta", 0.5165, 0.4664, 0.8053], ["O", 0.2922, 0.5939, 0.773], ["Y", 0.0019, 0.1193, 0.6859], ["Y", 0.5325, 0.8476, 0.6848], ["O", 0.5287, 0.8674, 0.8518], ["O", 0.1784, 0.3703, 0.958], ["O", 0.1577, 0.0967, 0.8497], ["Y", 0.3416, 0.0655, 0.929], ["O", 0.6909, 0.3494, 0.9586], ["O", 0.0466, 0.6832, 0.86], ["Y", 0.8029, 0.0466, 0.746], ["O", 0.7932, 0.8057, 0.8458], ["O", 0.2498, 0.1014, 0.7637], ["Y", 0.3148, 0.109, 0.8132], ["O", 0.7767, 0.2261, 0.7624], ["O", 0.5614, 0.4741, 0.9002], ["O", 0.692, 0.4908, 0.8229], ["Y", 0.0039, 0.8629, 0.8656], ["O", 0.1391, 0.2947, 0.6589], ["Ta", 0.9991, 0.8632, 0.9388], ["O", 0.3905, 0.6852, 0.7151], ["Y", 0.7043, 0.8579, 0.8837], ["O", 0.6559, 0.3407, 0.6587], ["Y", 0.4714, 0.8411, 0.9345], ["O", 0.9474, 0.9391, 0.6581], ["Y", 0.4883, 0.0683, 0.7483], ["O", 0.0137, 0.8492, 0.8157], ["O", 0.2382, 0.6606, 0.8236], ["Y", 0.7332, 0.2166, 0.9287], ["O", 0.1307, 0.9561, 0.9072], ["O", 0.9774, 0.991, 0.9604], ["Ta", 0.1974, 0.2468, 0.753], ["O", 0.1609, 0.8683, 0.9586], ["O", 0.8986, 0.498, 0.7696], ["Y", 0.9698, 0.4475, 0.871], ["O", 0.2955, 0.3291, 0.7895], ["O", 0.9338, 0.7455, 0.711], ["O", 0.5325, 0.7141, 0.9108], ["O", 0.966, 0.3261, 0.9138], ["O", 0.8589, 0.7653, 0.908], ["Y", 0.7276, 0.5322, 0.9318], ["Ta", 0.3137, 0.0146, 0.6837], ["Y", 0.085, 0.9035, 0.7431], ["O", 0.6633, 0.199, 0.8473], ["O", 0.8192, 0.1306, 0.6588], ["O", 0.9331, 0.0356, 0.886], ["O", 0.406, 0.54, 0.824], ["O", 0.7894, 0.1209, 0.9613], ["O", 0.5522, 0.5325, 0.9602], ["O", 0.951, 0.4356, 0.8228], ["Ta", 0.9412, 0.3876, 0.7411], ["O", 0.4542, 0.8641, 0.7667], ["Ta", 0.7984, 0.7669, 0.6826], ["O", 0.3482, 0.1641, 0.657], ["Ta", 0.1085, 0.4681, 0.9365], ["O", 0.6266, 0.0275, 0.7181], ["O", 0.0018, 0.5128, 0.9601], ["Y", 0.256, 0.4971, 0.6822], ["O", 0.3759, 0.8994, 0.9015], ["Y", 0.1771, 0.4356, 0.8098], ["O", 0.3099, 0.6468, 0.9565], ["O", 0.572, 0.4365, 0.7677], ["Ta", 0.1031, 0.192, 0.8754], ["Y", 0.4634, 0.7502, 0.8075], ["O", 0.915, 0.2385, 0.7141], ["O", 0.6604, 0.5938, 0.7018], ["Y", 0.6051, 0.3679, 0.8678], ["Y", 0.028, 0.6461, 0.6834], ["O", 0.5107, 0.1524, 0.7916], ["O", 0.2827, 0.3394, 0.7186], ["O", 0.4932, 0.0055, 0.6613], ["O", 0.4341, 0.4752, 0.6579], ["O", 0.6288, 0.6821, 0.7964], ["O", 0.0252, 0.0861, 0.7404], ["O", 0.8256, 0.4249, 0.714], ["O", 0.8761, 0.6955, 0.9625], ["O", 0.2417, 0.2911, 0.9023], ["Y", 0.0381, 0.6578, 0.8069], ["Y", 0.7309, 0.3144, 0.8022], ["O", 0.3587, 0.9787, 0.847], ["O", 0.1824, 0.5717, 0.9004], ["O", 0.0838, 0.3247, 0.8534], ["O", 0.5199, 0.1735, 0.8963], ["Y", 0.5037, 0.3686, 0.6849], ["Ta", 0.5314, 0.0393, 0.8689], ["O", 0.7968, 0.9058, 0.7082], ["O", 0.3395, 0.2044, 0.9596], ["O", 0.6606, 0.7832, 0.6576]]}, "definitions": "The barrier for holes is the channel's valence edge less the insulator's, and that for electrons is the insulator's conduction edge less the channel's. By our own rule, the glass's valence edge passes over one filled level for every 20 anions, which in oxides usually puts it 0.2 to 0.7 eV under the highest, and with nitrogen can put it further. Its conduction edge passes over up to as many empty levels that are spread over fewer than ten atoms.", "run_times": ["r²SCAN and HSE06 on the channel's crystal (4 atoms): 11 s on 16 vCPUs (Intel Xeon).", "melt, quench and vibrations of the glass with PET-MAD, 6 runs (101 atoms): 1,270 to 1,423 s each on 4 vCPUs (AMD EPYC).", "r²SCAN relaxation of the glass in the DFT code, 6 runs (101 atoms): 115 to 1,038 s each on 16 vCPUs (AMD EPYC, Intel Xeon).", "levels of the glass in the DFT code, once with HSE06 and twice with dielectric-dependent PBE0, 6 runs (101 atoms): 307 to 433 s each on 16 vCPUs (Intel Xeon).", "melt and quench of the insulator on the channel with PET-MAD, 10 runs (278 atoms): 794 to 2,081 s each on 16 vCPUs (AMD EPYC, Intel Xeon).", "r²SCAN relaxation of the stack in the DFT code, 10 runs (368 atoms): 452 to 675 s each on 16 vCPUs (AMD EPYC, Intel Xeon)."]}